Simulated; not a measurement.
{"formula": "Zr2IBr5", "space_group": "Amm2", "property": "orbital make-up of the electronic states", "method": {"name": "r²SCAN+rVV10, with Löwdin's projections of the states", "program": "our DFT code", "known_error": "In our tests on 61 crystals, our DFT code and VASP agreed within 0.05 eV on a centre and 1 point on a share nine times in ten, but another choice of orbitals often changes a share by 10 to 60% of itself, and typically moves a centre by 0.1 eV, or by 0.3 for an early metal's d and 0.7 for a metal's p."}, "notes": ["Our DFT code projects the states on free atoms' orbitals, made orthogonal by Löwdin's method, and our own script averages over energy, so counts and shares are approximate.", "A shell's centre is the mean energy of the middle 80% of its filled states, over all its element's atoms, and its marks are the means around their 10% and 90% points. Its count includes its share of the bonds, so a formally empty shell has one too.", "Energies are from the valence-band top, and states are counted down to −17 eV. A shell may have gaps between its marks, so its centre is a mean and needn't be a level. Weight in a distant band can pull a mark far out, and the centre too.", "The shares of the highest filled and the lowest empty state are means over any states that are degenerate with them. Those within 0.3 eV can differ, since a flatter band nearby can outweigh that state.", "The rest of the states lies in shells that aren't named, such as most elements' outer s, or in no orbital, as between the atoms. Most metals' empty p shells aren't projected on, so their neighbours' counts and shares take in part of that weight.", "These states are calculated without spin–orbit coupling, which would split Br 4p and I 5p."], "caution": "The crystal's structure or ground state is in some doubt; see the notes after the results.", "values": {"filled_shells": {"Zr 4d": {"electrons_per_atom": 2.8, "centre_eV": null, "lower_mark_eV": null, "upper_mark_eV": -0.6}, "I 5p": {"electrons_per_atom": 5.2, "centre_eV": -3.95, "lower_mark_eV": -5.6, "upper_mark_eV": -3.0}, "Br 4p": {"electrons_per_atom": 5.3, "centre_eV": -4.68, "lower_mark_eV": -5.9, "upper_mark_eV": -3.4}}, "shares_within_0.3_eV_of_the_valence_band_top_percent": {"Zr 4d": 81, "Br 4p": 12, "I 5p": 3, "the rest": 3}, "shares_within_0.3_eV_of_the_conduction_band_bottom_percent": {"Zr 4d": 78, "Br 4p": 13, "I 5p": 5, "the rest": 4}, "shares_of_the_highest_filled_state_percent": {"Zr 4d": 82, "Br 4p": 12, "I 5p": 3, "the rest": 3}, "shares_of_the_lowest_empty_state_percent": {"Zr 4d": 74, "Br 4p": 14, "I 5p": 5, "the rest": 7}}, "structure": {"cell": {"a": 6.295, "b": 11.693, "c": 7.031}, "sites": [["Zr", "4c", 0.2396, 0, 0], ["I", "2a", 0, 0, 0.347], ["Br", "2b", 0.5, 0, 0.6894], ["Br", "4d", 0, 0.1626, 0.8383], ["Br", "4e", 0.5, 0.1633, 0.1458]], "relaxed_in": "r²SCAN+rVV10", "starting_structure": "a calculated one from the Open Quantum Materials Database"}, "ground_state": {"method": "r²SCAN+rVV10", "program": "our DFT code", "energy_above_hull_meV_per_atom": 3, "magnetic_order": "none"}, "notes_on_the_results": {"notes": ["Part of Zr 4d lies far down, among the s bands, which pull its lower mark down to −9.7 eV, and can pull its centre too, which comes out at −4.07 eV, so neither is given as a value.", "The remaining notes are on the crystal's structure and ground state.", "In r²SCAN+rVV10, a gap as narrow as this crystal's is often half the real one, or less."]}, "run_times": {"this_property": ["Our DFT code, r²SCAN+rVV10 single point with density of states (8 atoms, 5×5×5 k-mesh, 9×9×9 k-mesh for the density of states): 25 s on 16 vCPUs (Intel Xeon)."]}}